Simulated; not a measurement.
{"material": "amorphous Mg₂₈Ta₂₆Hf₂₄Al₂₂ oxide", "family": "amorphous high-κ oxides", "design": {"base": "Ta", "second": "Hf", "second_percent": 24, "third": "Al", "third_percent": 22, "fourth": "Mg", "fourth_percent": 28, "nitrogen": 0}, "nominal_atomic_percent": {"Al": 8.03, "Hf": 8.76, "Mg": 10.22, "O": 63.5, "Ta": 9.49}, "method": "One cell of this glass, which learned potentials quenched from the melt and DFT then relaxed. One cell's values scatter about the glass's. Springs kept the hot anions from pairing. So fast a quench leaves more disorder than a real glass has, and the composition may really crystallise or unmix. VASP then calculated the cells in r²SCAN+rVV10 at one k-point, without spin. A cell counts as relaxed if no force is over 0.15 eV/Å. A learned potential proposes how the ions follow a strain or a field, and directions in which it slides are pinned. That can leave one cell's modulus a fifth too high. The moduli are Voigt's averages, an upper bound. Neighbours are counted within 1.32 times the cation's usual distance to its three nearest anions, and their means are over the cations. The mean bond length averages each kind of bond's median. The formation energy is from the elements' crystals and molecules, whose runs had their own cutoff and k-meshes, with no correction. The electrons' responses are plain r²SCAN's. The spectrum is of independent electrons on a finer mesh, with the empty bands raised by HSE06's shift. Tauc's line is fitted where α is 30,000 to 200,000 per cm, and no gap is given where it ends well below the cells' lowest transitions. The index is at 633 nm, from ε∞ in a finite field, with that spectrum's dispersion.", "check_against_measurements": {"summary": "Against measurements on dense films and bulk glasses of oxides and oxynitrides, this method's mean error, and its root-mean-square error in a change, were: density 1% low and 5% (45 cases); Young's modulus 18% low and 21% (29 cases); index 1% high and 3% (34 cases); dielectric constant κ 3% low and 37% (76 cases); Tauc gap 13% low and 23% (31 cases, and 1 with no value). Over amorphous materials of all sorts, they were 1% high and 2% for 50 bond lengths, and 1% high and 13% for 53 coordination numbers. No formation energy or thermal conductivity was compared.", "properties": {"density": {"bar": "met", "least_change_taken_as_resolved": "12%"}, "Young's modulus": {"bar": "missed, with an error in a change of 21% (23% among films), against a bar of 11% and 64% for predicting no change", "least_change_taken_as_resolved": "26%"}, "refractive index": {"bar": "missed, with an error in a change of 4.1% among films, against a bar of 3.5% and 19% for predicting no change", "least_change_taken_as_resolved": "7%"}, "dielectric constant κ": {"bar": "missed, with an error in a change of 37% (45% among films), against a bar of 15% and 90% for predicting no change", "least_change_taken_as_resolved": "57%"}, "Tauc gap": {"bar": "missed, with an error in a change of 23%, against a bar of 9% and 39% for predicting no change", "least_change_taken_as_resolved": "26%"}, "mean bond length": {"bar": "missed, with an error in a change of 2.7% among films, against a bar of 2% and 22% for predicting no change", "least_change_taken_as_resolved": "4%"}, "mean coordination number": {"bar": "missed, with an error in a change of 13% (15% among films), against a bar of 10% and 69% for predicting no change", "least_change_taken_as_resolved": "17%"}}}, "atoms_in_the_cell": {"Al": 8, "Hf": 9, "Mg": 11, "O": 66, "Ta": 10}, "density_g_per_cm3": 7.018, "youngs_modulus_gpa": 159.043, "mean_coordination": 5.789, "mean_bond_length_angstrom": 2.024, "formation_energy_ev_per_atom": -3.261, "static_dielectric_constant": 15.921, "refractive_index": 1.991, "tauc_gap_ev": 5.168, "bulk_modulus_gpa": 111.326, "shear_modulus_gpa": 63.017, "electronic_dielectric_constant": 3.846, "hse06_gap_between_levels_at_gamma_ev": 5.017, "failures": [], "structure_from_the_learned_potential": {"cubic_cell_side_angstrom": 10.577, "positions_angstrom": {"Al": [[5.428, 1.343, 10.387], [5.338, 8.723, 3.349], [4.536, 0.942, 2.412], [4.153, 4.481, 0.084], [8.824, 4.482, 1.878], [3.815, 2.232, 6.923], [7.758, 1.661, 2.268], [4.595, 5.989, 5.053]], "Hf": [[2.58, 7.916, 5.929], [1.285, 5.313, 1.696], [2.149, 1.865, 10.373], [9.394, 2.091, 5.099], [1.876, 0.556, 5.168], [4.551, 7.484, 0.39], [7.278, 0.469, 8.074], [10.467, 4.459, 9.494], [3.422, 10.143, 8.38]], "Mg": [[0.935, 2.953, 7.072], [8.701, 7.19, 3.066], [0.406, 2.506, 2.513], [10.426, 10.314, 2.319], [1.596, 7.767, 9.863], [7.987, 4.883, 4.652], [9.238, 7.049, 10.064], [0.452, 5.472, 4.654], [5.854, 4.53, 2.501], [9.735, 1.598, 10.272], [5.46, 0.601, 5.496]], "O": [[6.271, 0.702, 1.431], [2.968, 1.321, 3.463], [2.412, 2.646, 5.713], [6.572, 9.642, 6.629], [10.069, 5.636, 2.642], [3.847, 1.047, 0.705], [8.309, 0.749, 6.245], [8.897, 3.192, 9.164], [1.654, 6.572, 3.414], [6.724, 4.499, 8.262], [0.977, 8.914, 1.52], [9.313, 0.482, 8.689], [9.454, 9.101, 3.711], [7.812, 0.723, 3.856], [7.581, 5.413, 2.847], [1.438, 10.488, 9.192], [4.861, 2.72, 2.67], [3.68, 0.547, 6.327], [4.959, 6.41, 6.938], [3.942, 8.753, 2.085], [9.089, 6.343, 5.145], [7.793, 3.28, 5.76], [0.339, 1.12, 6.505], [2.921, 5.791, 5.781], [5.14, 5.575, 1.037], [5.265, 3.189, 10.234], [0.472, 6.174, 10.502], [8.797, 0.483, 1.296], [0.704, 7.105, 5.969], [8.369, 5.229, 0.075], [3.174, 1.704, 8.539], [10.342, 8.32, 8.718], [5.132, 10.435, 3.717], [1.709, 9.619, 6.766], [7.545, 9.507, 9.593], [4.855, 2.704, 5.306], [4.171, 8.774, 7.078], [9.447, 9.1, 6.437], [7.115, 1.722, 9.729], [10.411, 3.73, 5.567], [2.086, 9.229, 4.272], [5.983, 1.84, 7.196], [6.972, 8.448, 4.145], [8.774, 8.159, 1.121], [1.486, 4.591, 8.057], [0.664, 2.571, 9.18], [4.245, 3.912, 7.401], [6.154, 8.44, 1.55], [5.274, 0.094, 9.053], [5.823, 7.612, 9.365], [4.325, 7.646, 4.469], [2.313, 7.221, 7.933], [9.025, 2.895, 3.136], [10.394, 3.798, 0.969], [0.748, 1.225, 1.054], [7.453, 3.222, 1.333], [3.355, 8.725, 9.869], [0.254, 1.04, 3.899], [4.207, 4.925, 3.656], [1.714, 3.851, 3.188], [3.814, 5.766, 9.51], [9.618, 5.839, 8.218], [6.138, 5.107, 5.26], [2.648, 6.801, 1.118], [7.639, 7.297, 7.185], [2.55, 3.817, 0.491]], "Ta": [[7.272, 3.741, 9.93], [9.561, 7.116, 6.819], [8.177, 9.697, 4.933], [3.433, 3.198, 3.958], [6.168, 3.725, 6.613], [0.099, 10.051, 7.905], [2.222, 8.179, 2.616], [3.086, 5.514, 7.772], [5.903, 7.901, 7.564], [7.553, 9.532, 0.814]]}}, "structure_relaxed_by_dft": {"cubic_cell_side_angstrom": 10.544, "positions_angstrom": {"Al": [[5.399, 1.322, 10.344], [5.332, 8.702, 3.318], [4.508, 0.909, 2.394], [4.126, 4.461, 0.077], [8.785, 4.494, 1.872], [3.832, 2.213, 6.905], [7.706, 1.657, 2.284], [4.574, 5.963, 4.995]], "Hf": [[2.563, 7.892, 5.87], [1.289, 5.301, 1.715], [2.132, 1.838, 10.338], [9.364, 2.097, 5.111], [1.877, 0.554, 5.148], [4.561, 7.446, 0.371], [7.253, 0.479, 8.064], [10.432, 4.447, 9.486], [3.407, 10.092, 8.335]], "Mg": [[0.947, 2.946, 7.065], [8.677, 7.174, 3.071], [0.377, 2.502, 2.513], [10.409, 10.28, 2.307], [1.578, 7.75, 9.793], [7.976, 4.865, 4.633], [9.212, 7.031, 10.06], [0.443, 5.47, 4.639], [5.848, 4.497, 2.492], [9.695, 1.603, 10.256], [5.475, 0.621, 5.466]], "O": [[6.24, 0.675, 1.421], [2.949, 1.305, 3.436], [2.414, 2.636, 5.695], [6.552, 9.619, 6.6], [10.038, 5.62, 2.653], [3.823, 1.017, 0.687], [8.287, 0.749, 6.246], [8.854, 3.189, 9.188], [1.649, 6.568, 3.42], [6.696, 4.525, 8.263], [0.983, 8.884, 1.492], [9.279, 0.489, 8.684], [9.429, 9.085, 3.696], [7.748, 0.737, 3.875], [7.549, 5.418, 2.842], [1.439, 10.439, 9.173], [4.848, 2.686, 2.652], [3.69, 0.538, 6.29], [4.954, 6.361, 6.896], [3.95, 8.785, 2.041], [9.063, 6.338, 5.125], [7.786, 3.29, 5.797], [0.337, 1.118, 6.505], [2.919, 5.767, 5.747], [5.178, 5.524, 0.997], [5.22, 3.157, 10.196], [0.49, 6.165, 10.484], [8.762, 0.495, 1.317], [0.703, 7.069, 5.954], [8.342, 5.236, 0.109], [3.162, 1.676, 8.505], [10.309, 8.277, 8.662], [5.12, 10.405, 3.712], [1.71, 9.593, 6.733], [7.536, 9.467, 9.557], [4.854, 2.71, 5.282], [4.159, 8.728, 7.014], [9.434, 9.075, 6.42], [7.079, 1.722, 9.71], [10.39, 3.731, 5.563], [2.088, 9.216, 4.24], [5.946, 1.855, 7.19], [6.952, 8.417, 4.125], [8.775, 8.145, 1.136], [1.466, 4.587, 8.041], [0.652, 2.554, 9.148], [4.218, 3.894, 7.396], [6.158, 8.384, 1.549], [5.265, 0.068, 9.009], [5.837, 7.561, 9.33], [4.306, 7.614, 4.398], [2.312, 7.222, 7.891], [8.974, 2.9, 3.158], [10.348, 3.785, 0.985], [0.731, 1.217, 1.061], [7.404, 3.218, 1.358], [3.354, 8.671, 9.825], [0.242, 1.04, 3.899], [4.178, 4.905, 3.599], [1.69, 3.827, 3.192], [3.796, 5.761, 9.483], [9.562, 5.813, 8.221], [6.112, 5.082, 5.2], [2.69, 6.757, 1.146], [7.61, 7.279, 7.115], [2.528, 3.8, 0.491]], "Ta": [[7.214, 3.752, 9.932], [9.537, 7.089, 6.821], [8.151, 9.669, 4.928], [3.416, 3.177, 3.941], [6.141, 3.753, 6.609], [0.094, 10.043, 7.868], [2.244, 8.16, 2.58], [3.067, 5.505, 7.74], [5.877, 7.873, 7.523], [7.538, 9.507, 0.817]]}}, "run_times": ["melt and quench on the learned potential PET-MAD-S 1.6 (with VASP's single points, to correct its pressure), 6 runs (101 to 104 atoms): 3,559 to 6,380 s each on 4 vCPUs (Intel Xeon).", "r²SCAN+rVV10 relaxation in VASP, 6 runs (101 to 104 atoms): 310 to 1,341 s each on 16 vCPUs (AMD EPYC, Intel Xeon).", "r²SCAN response to a field in VASP, 4 runs (101 to 104 atoms): 719 to 1,993 s each on 16 vCPUs (AMD EPYC, Intel Xeon).", "r²SCAN+rVV10 force constants in VASP, 4 runs (101 to 104 atoms): 396 to 773 s each on 16 vCPUs (AMD EPYC, Intel Xeon).", "r²SCAN+rVV10 elastic constants in VASP, 6 runs (101 to 104 atoms): 601 to 1,327 s each on 16 vCPUs (AMD EPYC, Intel Xeon).", "HSE06 levels in VASP, 4 runs (101 to 104 atoms): 157 to 236 s each on 16 vCPUs (AMD EPYC, Intel Xeon).", "r²SCAN optical spectrum in VASP, 4 runs (101 to 104 atoms): 569 to 696 s each on 16 vCPUs (AMD EPYC, Intel Xeon)."]}